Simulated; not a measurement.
{"formula": "YAl3N4", "space_group": "Cm", "property": "a dopant's or impurity's charge states, levels and formation energy", "of": {"defect": "Be on Y's site"}, "series": ["Guests on Y's site in YAl3N4 (Cm)", "Be on Y's site in different crystals"], "results": {"r²SCAN": {"method": {"name": "r²SCAN supercell at one k-point, searched from several starting structures in PBEsol, corrected for its size, and set against HSE06's band edges, with the energies of the states that are stable or nearly so from a larger supercell of 144 atoms", "program": "VASP 6.6.1 for the supercells and the alignment of the band edges, and our DFT code for the host's permittivities, gap in HSE06 and competing phases, with our own scripts for the search, the relaxations and the size correction", "known_error": "As it's run here, 23 levels of single acceptors were 0.20 eV from measured ones on average, or 48% of their mean depth, and mostly too deep. It gave no value for 1 more, which may be the harder ones. The tests of the method as it's run here weren't blind: the calculation, and our rules for which values count, were refined after results on those cases had been seen, though nothing was fitted to them. With earlier builds and no larger supercell, a blind test missed our pass mark on 15 acceptors, whose depths were 0.20 eV from measured ones on average (75% of the mean depth), and mostly too large. Formation energies were checked only for 8 interstitial 3d metals in Si, and were 0.43 eV (16%) from measured ones on average, and mostly too low.", "formation_energies": "They are VASP's, all raised by 0.03 eV, which is our DFT code's difference from it on single points at a charge of −1, each with its own elements. That is because VASP's PAW files here are lighter."}, "values": {"host_band_gap_in_HSE06_eV": 3.71, "stable_charges": [1, 0, -1], "transition_levels": [{"charges": "+1/0", "above_valence_band_eV": 1.49, "below_conduction_band_eV": 2.22}, {"charges": "0/-1", "above_valence_band_eV": 1.58, "below_conduction_band_eV": 2.13}], "formation_energy_with_fermi_level_at_valence_band_top_eV": {"+1": -1.86, "0": -0.37, "-1": 1.21}, "formation_energy_with_fermi_level_in_mid_gap_eV": -0.65, "growth_for_these_energies": {"favours_the_defect": "most", "chemical_potentials_from_elements_at_0_K_eV": {"Be": -1.33, "Y": -2.89}, "in_equilibrium_with": ["the phases into which the crystal would decompose, in its place", "N₂ gas at 1000 K and 1 bar", "solid Be₃N₂ from the Materials Project", "solid YN from the Materials Project"]}, "unpaired_electrons": {"+1": 0, "0": 1, "-1": 0}, "capture_of_a_carrier": {"charge_before": 0, "captures": "electron", "zero_phonon_line_eV": 2.13, "relaxation_energy_eV": 0.9, "mean_phonon_energy_meV": 72, "huang_rhys_factor": 12.5, "classical_barrier_to_nonradiative_capture_eV": 0.42, "emission_peak_if_radiative_eV": 1.23, "emission_width_at_300_K_eV": 0.64}}, "bader_charges": {"method": "Bader's partition of r²SCAN's density in our DFT code, on VASP's structures and spins, in units of e. They are usually much smaller than formal charges.", "by_the_cell's_charge": {"+1": {"guest": 1.71, "atom_that_it_replaces": 1.93, "nearest_neighbours": [{"element": "N", "count": 4, "mean_charge": -2.05, "in_the_perfect_crystal": -2.27}]}, "0": {"guest": 1.73, "atom_that_it_replaces": 1.93, "nearest_neighbours": [{"element": "N", "count": 4, "mean_charge": -2.24, "in_the_perfect_crystal": -2.27}]}, "−1": {"guest": 1.73, "atom_that_it_replaces": 1.93, "nearest_neighbours": [{"element": "N", "count": 4, "mean_charge": -2.4, "in_the_perfect_crystal": -2.27}]}}}, "second_code": {"method": "Our DFT code repeated the stable states in r²SCAN as single points on VASP's structures and spins, with its own PAW files and its own energies of the elements. It then searched each for a lower electronic state, with the spin free and the atoms held. The structures, the band edges, any change in a larger supercell and any hydrogen-like estimate are taken from the first calculation, so those aren't checked.", "levels_above_valence_band": {"(+1/0)": {"VASP_eV": 1.49, "dft_eV": 1.53, "difference_as_percent_of_the_gap": 1.1}, "(0/−1)": {"VASP_eV": 1.58, "dft_eV": 1.59, "difference_as_percent_of_the_gap": 0.3}}, "formation_energy_from_the_elements_in_mid_gap": {"VASP_eV": 0.88, "dft_eV": 0.91, "difference_as_percent": 3.1}, "search_by_charge": {"+1": "It found no state more than 0.05 eV lower.", "0": "It found no state more than 0.05 eV lower.", "−1": "It found no state more than 0.05 eV lower."}}, "g0w0": {"method": "Our DFT code ran G₀W₀ from r²SCAN, without spin–orbit coupling, on the host's own cell, with a k-mesh of 4×3×4, and on the defect's closed shells, with the supercell's 72 sites and one k-point. A closed shell's quasiparticle gives the level with the atoms held, and our own code corrects that for the cell's size, taking its charge as a point. VASP's energy of the relaxation that follows is added where an electron leaves, and subtracted where one arrives. A level that takes several electrons at once is the mean of its steps. These levels weren't converged in the cell's size or checked against measurements, and a d or f level can depend strongly on the functional from which G₀W₀ starts.", "host's_gap_eV": 4.09, "levels": {"(+1/0)": {"r²SCAN's_level_as_percent_of_HSE06's_gap": 40, "G₀W₀'s_level_above_its_valence_band_eV": 1.69, "as_percent_of_its_gap": 41, "steps": [{"from_charge": 1, "to_charge": 0, "G₀W₀'s_level_with_the_atoms_held_eV": 4.42, "r²SCAN's_relaxation_energy_eV": 2.9, "change_in_a_larger_supercell_eV": 0.17}]}, "(0/−1)": {"r²SCAN's_level_as_percent_of_HSE06's_gap": 43, "G₀W₀'s_level_above_its_valence_band_eV": 1.48, "as_percent_of_its_gap": 36, "steps": [{"from_charge": -1, "to_charge": 0, "G₀W₀'s_level_with_the_atoms_held_eV": 0.75, "r²SCAN's_relaxation_energy_eV": 0.69, "change_in_a_larger_supercell_eV": 0.04}]}}}}, "HSE06": {"method": {"name": "HSE06 supercell at one k-point, with the atoms relaxed from where r²SCAN left them after a search in PBEsol, and corrected for its size, with r²SCAN's changes of energy in a larger supercell of 144 atoms", "program": "Our DFT code, after the semilocal runs in VASP 6.6.1, with our own scripts for the search, the relaxations and the size correction", "known_error": "As it's run here, 22 levels of single acceptors were 0.12 eV from measured ones on average, or 29% of their mean depth. It gave no value for 2 more, which may be the harder ones. The tests of the method as it's run here weren't blind: the calculation, and our rules for which values count, were refined after results on those cases had been seen, though nothing was fitted to them."}, "values": {"host_band_gap_eV": 3.73, "stable_charges": [1, -1], "transition_levels": [{"charges": "+1/-1", "above_valence_band_eV": 1.54, "below_conduction_band_eV": 2.19}]}}, "DD-RSH-CAM": {"method": {"name": "DD-RSH-CAM supercell at one k-point, with the atoms relaxed from where r²SCAN left them after a search in PBEsol, and corrected for its size, with r²SCAN's changes of energy in a larger supercell of 144 atoms", "program": "Our DFT code, after the semilocal runs in VASP 6.6.1, with our own scripts for the search, the relaxations and the size correction", "known_error": "As it's run here, 20 levels of single acceptors were 0.53 eV from measured ones on average, or 122% of their mean depth, and mostly too deep. We count that as a miss. It gave no value for 4 more, which may be the harder ones. The tests of the method as it's run here weren't blind: the calculation, and our rules for which values count, were refined after results on those cases had been seen, though nothing was fitted to them."}, "values": {"host_band_gap_eV": 4.26, "stable_charges": [1, -1], "further_charges_may_be_stable": true, "transition_levels": [{"charges": "+1/-1", "above_valence_band_eV": 1.95, "below_conduction_band_eV": 2.3}]}}}, "agreement": "The functionals r²SCAN, HSE06 and DD-RSH-CAM agree that this defect can turn positive (a donor level) or negative (an acceptor level), but not on its charges: in r²SCAN it is stable at a charge of +1, 0 and −1; in HSE06 and DD-RSH-CAM at +1 and −1. A level counts here however deep it is, and needn't dope the crystal. Further charges may be stable in DD-RSH-CAM. The one level that can be compared is (+1/−1): HSE06 and DD-RSH-CAM put it 41% and 46% of the way up their gaps, and differ by 5% of the gap. These results aren't independent: the hybrids start from r²SCAN's structures and spins, or from each other's, and try no other charge, and r²SCAN takes HSE06's band edges.", "formation_energy_from_the_elements_in_mid_gap": {"about": "The guest comes from its element at 0 K, and any atom that it replaces returns to its own, so no compound limits their chemical potentials. The Fermi level is in the middle of HSE06's gap, and each method has its own lowest charge there. The elements have r²SCAN's structures and magnetic orders in each method, but for weak moments and moves worth under 0.05 eV, and any change that r²SCAN found in a larger supercell is added in each. Unless it's noted otherwise, the r²SCAN and rev-vdW-DF2 values are VASP's, shifted by our DFT code's difference from it on single points in r²SCAN. The HSE06 value comes from the same code and supercells as its levels, with no dispersion forces. The rev-vdW-DF2 value comes from single points in VASP on r²SCAN's structures and spins, at each charge within 0.5 eV of the lowest in r²SCAN. HSE06's and rev-vdW-DF2's formation energies haven't been checked against measurements. HSE06's value rests on elemental Y, and a hybrid is poorly suited to a metal with partly filled d bands.", "r²SCAN": {"program": "VASP, shifted towards our DFT code", "charge": -1, "energy_eV": 0.91}, "HSE06": {"program": "our DFT code", "charge": -1, "energy_eV": 0.95, "by_charge_with_fermi_level_at_valence_band_top_eV": {"+1": -0.26, "−1": 2.82}}, "rev-vdW-DF2": {"program": "VASP, shifted towards our DFT code", "charge": -1, "energy_eV": 0.57}, "agreement": {"on_the_sign": "they agree", "spread_eV": 0.38, "spread_as_percent_of_the_mean_size": 47}}, "explaining_quantities": {"about": "These are for the first supercell, and the charges that came out stable, except those whose energy is only an estimate. Each functional relaxes from the last one's structure, and stops once it's predicted to gain under 8 meV more (16 in r²SCAN, after its first step), so distances may be a few hundredths of an Å off its own minimum, or still the last one's. One k-point can split bonds that should be equal, by as much as 6% for a soft centre in a narrow gap, and so a splitting of that size doesn't show a real distortion. A guest's move off its site may be false too. Orbitals are Kohn–Sham ones at the supercell's one k-point, which misses the band edges, and count from that functional's own valence-band top with no correction for the cell's charge, so they aren't transition levels. The nearest atoms needn't all be bonded.", "host_band_edges_on_r²SCAN's_structure_with_the_mean_potentials_aligned": {"r²SCAN": {"valence_band_top_eV": 0.0, "conduction_band_bottom_eV": 2.99}, "HSE06": {"valence_band_top_eV": -0.67, "conduction_band_bottom_eV": 3.04}}, "host_static_permittivity_in_r²SCAN_principal_values": [9.7, 9.8, 11.6], "r²SCAN": {"moments_and_shares": "within VASP's atomic spheres", "nearest_atoms_of_the_replaced_atom_Å": {"N": [2.13, 2.13, 2.2, 2.21]}, "by_charge": {"+1": {"nearest_atoms_Å": {"N": [1.75, 1.75, 1.78, 1.78]}, "guest_off_its_site_Å": 0.36, "largest_move_of_a_host_atom_Å": 0.85, "the_cell's_moment_μB": 0, "highest_filled_orbital": {"eV": -0.07, "percent_on_the_guest": 0}, "lowest_empty_orbital": {"eV": 3.52, "percent_on_the_guest": 0}}, "0": {"no_atom_moved_in_this_functional": true, "nearest_atoms_Å": {"N": [1.8, 1.82, 1.83, 1.84]}, "guest_off_its_site_Å": 0.15, "largest_move_of_a_host_atom_Å": 0.44, "the_cell's_moment_μB": 1, "moment_on_the_guest_μB": -0.01, "highest_filled_orbital": {"eV": -0.03, "percent_on_the_guest": 0}, "lowest_empty_orbital": {"eV": 1.19, "percent_on_the_guest": 1}}, "-1": {"no_atom_moved_in_this_functional": true, "nearest_atoms_Å": {"N": [1.78, 1.78, 1.92, 1.96]}, "guest_off_its_site_Å": 0.07, "largest_move_of_a_host_atom_Å": 0.32, "the_cell's_moment_μB": 0, "highest_filled_orbital": {"eV": 0.42, "percent_on_the_guest": 1}, "lowest_empty_orbital": {"eV": 3.86, "percent_on_the_guest": 0}}}}, "HSE06": {"moments_and_shares": "Hirshfeld's and Voronoi's, in our DFT code", "nearest_atoms_of_the_replaced_atom_Å": {"N": [2.12, 2.12, 2.19, 2.21]}, "by_charge": {"+1": {"nearest_atoms_Å": {"N": [1.75, 1.75, 1.77, 1.77]}, "guest_off_its_site_Å": 0.36, "largest_move_of_a_host_atom_Å": 0.85, "the_cell's_moment_μB": 0, "highest_filled_orbital": {"eV": -0.05, "percent_on_the_guest": 0}, "lowest_empty_orbital": {"eV": 4.41, "percent_on_the_guest": 0}}, "-1": {"nearest_atoms_Å": {"N": [1.77, 1.78, 1.92, 1.96]}, "guest_off_its_site_Å": 0.07, "largest_move_of_a_host_atom_Å": 0.32, "the_cell's_moment_μB": 0, "highest_filled_orbital": {"eV": 0.42, "percent_on_the_guest": 2}, "lowest_empty_orbital": {"eV": 4.65, "percent_on_the_guest": 0}}}}, "DD-RSH-CAM": {"moments_and_shares": "Hirshfeld's and Voronoi's, in our DFT code", "nearest_atoms_of_the_replaced_atom_Å": {"N": [2.12, 2.12, 2.19, 2.21]}, "by_charge": {"+1": {"nearest_atoms_Å": {"N": [1.75, 1.75, 1.77, 1.77]}, "guest_off_its_site_Å": 0.36, "largest_move_of_a_host_atom_Å": 0.85, "the_cell's_moment_μB": 0, "highest_filled_orbital": {"eV": -0.05, "percent_on_the_guest": 1}, "lowest_empty_orbital": {"eV": 5.07, "percent_on_the_guest": 0}}, "-1": {"nearest_atoms_Å": {"N": [1.78, 1.78, 1.92, 1.97]}, "guest_off_its_site_Å": 0.08, "largest_move_of_a_host_atom_Å": 0.31, "the_cell's_moment_μB": 0, "highest_filled_orbital": {"eV": 0.41, "percent_on_the_guest": 2}, "lowest_empty_orbital": {"eV": 5.27, "percent_on_the_guest": 0}}}}}, "structure": {"host": {"relaxed_in": "r²SCAN", "relaxed_by": "our DFT code", "cell": {"a": 11.845, "b": 3.271, "c": 5.736, "beta": 118.34}, "sites": [["Y", "2a", 0, 0, 0], ["Al", "2a", 0.2359, 0, 0.8852], ["Al", "2a", 0.4979, 0, 0.4855], ["Al", "2a", 0.7508, 0, 0.414], ["N", "2a", 0.053, 0, 0.6809], ["N", "2a", 0.3036, 0, 0.2896], ["N", "2a", 0.5731, 0, 0.2669], ["N", "2a", 0.7878, 0, 0.784]], "starting_structure": "an ordered model of a disordered alloy, made by putting other elements into a structure from the Materials Project or the Crystallography Open Database and relaxing it with the learned potential PET-OMat"}, "defect_in_r²SCAN": {"supercell_vectors_Å": [[0.0, -9.812, 0.0], [9.133, 0.0, 5.029], [-8.634, -4.906, 5.067]], "the_16_nearest_atoms_from_the_guest_by_charge_Å": {"+1": [["N", 1.37, -0.01, -1.09], ["N", -1.61, 0.0, -0.7], ["N", 0.2, 0.8, 1.58], ["N", 0.2, -0.8, 1.58], ["Al", -1.22, 0.0, -2.62], ["Y", 0.12, -2.98, 0.47], ["Y", 0.12, 2.98, 0.47], ["Al", 1.39, 1.6, -2.22], ["Al", 1.39, -1.61, -2.22], ["Al", -2.65, 1.59, -0.21], ["Al", -2.65, -1.59, -0.21], ["Al", 3.12, 0.0, -0.2], ["Al", -1.32, 1.47, 2.77], ["Al", -1.32, -1.47, 2.78], ["Al", 1.99, 1.47, 2.43], ["Al", 1.99, -1.47, 2.43]], "0": [["N", 0.18, -1.22, 1.31], ["N", 0.18, 1.23, 1.32], ["N", -1.62, 0.0, -0.85], ["N", 1.34, 0.0, -1.27], ["Al", -1.24, 0.0, -2.76], ["Al", 3.08, 0.0, -0.39], ["Y", 0.09, 3.1, 0.16], ["Y", 0.09, -3.11, 0.17], ["Al", -2.67, -1.58, -0.41], ["Al", -2.67, 1.59, -0.41], ["Al", 1.38, -1.59, -2.41], ["Al", 1.38, 1.59, -2.41], ["Al", -1.28, -1.54, 2.53], ["Al", -1.28, 1.54, 2.53], ["Al", 1.89, -1.52, 2.18], ["Al", 1.9, 1.53, 2.18]], "-1": [["N", 0.16, 1.38, 1.12], ["N", 0.16, -1.38, 1.12], ["N", -1.65, 0.0, -0.98], ["N", 1.34, 0.0, -1.43], ["Al", -1.25, 1.56, 2.33], ["Al", -1.25, -1.57, 2.33], ["Al", 3.05, 0.0, -0.55], ["Al", 1.83, -1.55, 1.97], ["Al", 1.83, 1.55, 1.97], ["Al", -1.25, 0.0, -2.89], ["Al", -2.68, -1.59, -0.57], ["Al", -2.68, 1.59, -0.57], ["Y", 0.06, -3.17, -0.05], ["Y", 0.07, 3.17, -0.05], ["N", 2.93, 0.0, 1.47], ["Al", 1.38, 1.59, -2.55]]}}}, "notes": {"on all the methods": ["Charges from +1 to −1 were calculated, in a supercell of 72 atoms whose images lie 9.8 Å apart. There, at one mean-value k-point, away from Γ, VASP relaxed 35 defect structures with PBEsol, and then, with r²SCAN, the best at each charge that the defect held. A relaxation stops, often at its first step in the second functional, once it is predicted to gain under 4 meV more in the first or 8 meV in the second (16 after its first step), and that gain is counted. One that runs out of steps may have up to 50 meV left. The size correction (after Kumagai and Oba) uses a static permittivity of 9.7 to 11.6 by axis. Of the structures in PBEsol, 20 began from random distortions, at charges of +1, 0 and −1. Where PBEsol left other forms near the best there, the lowest few were relaxed in r²SCAN too. That stage found no clearly lower state that is counted.", "This Be has no valence electron left to give once the defect's charge is −1, so at +1 the further holes are on the host's atoms.", "Only the nearest neighbours are listed, so longer bonds may be left out.", "Every value leaves out spin–orbit coupling, which in r²SCAN hardly changes the host's gap.", "The host was relaxed with its symmetry kept. On a coarser k-mesh that both codes took, VASP's gap with the supercell's PAW files differs from our DFT code's in HSE06 by −0.021 eV (−0.6%), and in DD-RSH-CAM by −0.032 eV (−0.8%).", "DD-RSH-CAM's share of exact exchange comes from the electronic permittivity in r²SCAN, and wasn't made self-consistent. Fitted to the screening in the random-phase approximation on r²SCAN's bands, its inverse range is 1.39 Å⁻¹.", "The search can still miss a lower structure. In 91 settled defects of a random sample, twelve further random starting structures at each charge that they held lowered the least energy at some Fermi level by over 0.1 eV in 11, in r²SCAN's first supercell. The median of those falls was 0.4 eV (17% of the gap), and the largest 1.9 eV. Counting unstable charges too, 27 of 424 states fell by over 0.1 eV. This record's values include no such further random structures.", "To scale any error here, 0.1 eV is 2.7% of this crystal's gap in HSE06. The tests and other runs of ours that the methods' notes cite mostly used earlier builds of the programs."], "on r²SCAN": ["Its formation energy is below zero at every Fermi level, so either the crystal takes up this defect in bulk, or a competing phase that would limit it isn't listed.", "Aligned by the mean electrostatic potential, HSE06's valence-band top lies 0.67 eV below r²SCAN's, and its conduction-band bottom 0.05 eV above r²SCAN's, whose gap is 2.99 eV with the supercell's settings. Unless it is said below, a deep level stays put while those edges move, so its depth changes by that edge's shift.", "With r²SCAN, VASP also relaxed the states that are stable or nearly so in a larger supercell, of 144 atoms whose images lie 12.4 Å apart, and corrected them likewise. That changed their energies by −0.42 eV at +1, −0.25 eV at 0, −0.23 eV at 0 with the hole trapped and −0.21 eV at −1. The results include those changes, while the structures and the relaxation that follows a capture are the first cell's. Any other charge takes the change of the nearest one that was repeated without a trapped carrier. Counting from the valence-band top, the first cell alone gave (+1/0) at 1.32 eV; (0/−1) at 1.54 eV. A still larger cell might move (+1/0) and the formation energy by up to as much again, either way.", "At a charge of −1, it has 4 N at 1.78 to 1.96 Å, where Y had 4 N at 2.12 to 2.21 Å. At a charge of 0, with one unpaired electron and 71% of the atoms' spin on two N, it has 4 N at 1.80 to 1.84 Å, where Y had 4 N at 2.12 to 2.21 Å. At a charge of +1, it has 4 N at 1.75 to 1.78 Å, where Y had 4 N at 2.12 to 2.21 Å, and lies 0.4 Å off the site, and 2 N atoms have moved 0.8 Å towards the defect's site, and two N have formed a bond of 1.60 Å.", "These energies put the crystal 276 meV per atom above its competing phases of other formulas, so it is taken as level with them, which narrows the chemical potentials' range or fixes them.", "At a charge of 0 the defect can capture an electron from the conduction-band bottom, which frees 2.13 eV. The atoms then move, by 1.9 amu^½ Å in mass-weighted distance, and give 0.90 eV to phonons, so the emission peaks at 1.23 eV. Of that relaxation, 0.20 eV is the correction for the cell's size, mostly for the ions' polarisation beyond it. The motion and its forces are only those within the cell. By the forces that set off that motion, the phonons' mean energy is 72 meV, and so the Huang–Rhys factor is 13. That makes the band 0.60 eV wide at half its height in the cold, and 0.64 eV at 300 K. The two states' parabolas cross 0.42 eV up, which is the classical barrier to capture without light. Any error in HSE06's gap passes into these energies. Stiff modes rule the phonons' mean energy, so the Huang–Rhys factor is a lower bound. In our tests of an earlier version of this method in GaN, emission peaks were 0.15 to 0.9 eV too low, or 4 to 26% of its gap.", "N₂ is taken as no richer than at 1000 K and 1 bar, and all else is at 0 K. No growth is in equilibrium with so unstable a crystal. ", "The charge 0 is stable by only 0.05 eV, which is within this method's error, so it may not be stable at all. HSE06 often makes so wide a gap too narrow, by a few tenths of an eV or, in the widest, by over 2 eV, so levels may lie further from one edge or both than is given, and one just inside the true gap may be missed. The edges' error also passes into the formation energies of charged states, and of those with a shallow or localised carrier.", "The chemical potentials rest on energies at 0 K in r²SCAN, by our DFT code, of the elements, the host and any competing phases, each relaxed within its symmetry and searched for lower magnetic states in small cells. Those phases were picked from lists of known and predicted crystals by earlier calculations and learned potentials' estimates, so one may have been missed. Unmeasured cells that seem to be only the host with a little of the guest weren't counted."], "on HSE06": ["Our DFT code then relaxed the perfect cell and four of the defect's structures in HSE06, on the same lattice. The perfect cell's atoms moved by up to 0.01 Å, which gained 0.02 eV, and the defect's structures were given the same moves beforehand. The valence-band top and the gap of 3.73 eV are HSE06's by our DFT code for the crystal's own cell, whose atoms were relaxed likewise, but on a k-mesh and with its symmetry kept. That widened the gap by 0.02 eV.", "At each structure's end our DFT code searched for a lower electronic state, with the net spin free. The atoms were held in that search, so it can miss a state that is lower only once they have moved. For the states that count it found none more than 0.03 eV lower.", "With r²SCAN, VASP also relaxed the states that are stable or nearly so in a larger supercell, of 144 atoms whose images lie 12.4 Å apart, and corrected them likewise. That changed their energies by −0.42 eV at +1, −0.25 eV at 0 and −0.21 eV at −1. HSE06 wasn't run in that cell, and its energies at those charges are given the same changes. A still larger cell might move a level by up to as much again, either way. Any other charge takes the change of the nearest one that was repeated without a trapped carrier. Where its own hole is spread and not trapped, that state takes the change of the one without it.", "As the Fermi level rises through the gap, the defect's charge goes from +1 to −1. (+1/−1) lies 1.54 eV above the valence-band top and 2.19 eV below the conduction-band bottom. It takes more than one electron at once (negative U), and there the charge 0 lies 0.12 eV higher.", "Counting from the valence-band top, the study from r²SCAN's energies, in HSE06's gap of 3.71 eV on r²SCAN's structure, has (+1/0) at 1.49 eV; (0/−1) at 1.58 eV.", "At a charge of −1, it has 4 N at 1.77 to 1.96 Å, where Y had 4 N at 2.12 to 2.21 Å. At a charge of +1, it has 4 N at 1.75 to 1.77 Å, where Y had 4 N at 2.12 to 2.21 Å, and lies 0.4 Å off the site, and 2 N atoms have moved 0.8 Å towards the defect's site, and two N have formed a bond of 1.59 Å.", "The defect's own relaxation in HSE06 gained 0.01 eV at +1, 0.01 eV at 0 and 0.01 eV at −1.", "The following capture's numbers are only for information, and aren't settled, since one of its two states isn't counted as stable. At a charge of 0 the defect can capture an electron from the conduction-band bottom, which frees 2.31 eV. The atoms then move, by 1.9 amu^½ Å in mass-weighted distance, and give 1.04 eV to phonons, so the emission peaks at 1.27 eV. Of that relaxation, 0.21 eV is the correction for the cell's size, mostly for the ions' polarisation beyond it. The motion and its forces are only those within the cell. By the forces that set off that motion, the phonons' mean energy is 74 meV, and so the Huang–Rhys factor is 14. That makes the band 0.65 eV wide at half its height in the cold, and 0.69 eV at 300 K. The two states' parabolas cross 0.39 eV up, which is the classical barrier to capture without light. Any error in HSE06's gap passes into these energies. This capture is at the level (0/−1), 1.42 eV above the valence-band top and 2.31 eV below the conduction-band bottom. That isn't among the levels above, since the state at a charge of 0 misses being stable by 0.12 eV where it comes nearest. In that state, with one unpaired electron and 77% of the atoms' spin on two N, it has 4 N at 1.79 to 1.85 Å, where Y had 4 N at 2.12 to 2.21 Å.", "HSE06 often makes so wide a gap too narrow, by a few tenths of an eV or, in the widest, by over 2 eV, so levels may lie further from one edge or both than is given, and one just inside the true gap may be missed."], "on DD-RSH-CAM": ["Our DFT code then relaxed the perfect cell and four of the defect's structures in DD-RSH-CAM, on the same lattice. The perfect cell's atoms moved by up to 0.01 Å, which gained 0.03 eV, and the defect's structures were given the same moves beforehand. The valence-band top and the gap of 4.26 eV are DD-RSH-CAM's by our DFT code for the crystal's own cell, whose atoms were relaxed likewise, but on a k-mesh and with its symmetry kept. That widened the gap by 0.04 eV. DD-RSH-CAM's share of exact exchange falls from 100% at short range to 20% at long range, which is the inverse of the crystal's electronic permittivity, and is half way between at 0.3 Å.", "At each structure's end our DFT code searched for a lower electronic state, with the net spin free. The atoms were held in that search, so it can miss a state that is lower only once they have moved. For the states that count it found none more than 0.03 eV lower.", "With r²SCAN, VASP also relaxed the states that are stable or nearly so in a larger supercell, of 144 atoms whose images lie 12.4 Å apart, and corrected them likewise. That changed their energies by −0.42 eV at +1, −0.25 eV at 0 and −0.21 eV at −1. DD-RSH-CAM wasn't run in that cell, and its energies at those charges are given the same changes. A still larger cell might move a level by up to as much again, either way. Any other charge takes the change of the nearest one that was repeated without a trapped carrier. Where its own hole is spread and not trapped, that state takes the change of the one without it.", "As the Fermi level rises through the gap, the defect's charge goes from +1 to −1. (+1/−1) lies 1.95 eV above the valence-band top and 2.30 eV below the conduction-band bottom. It takes more than one electron at once, but there the charge 0 lies 0.06 eV higher, so near that a negative U isn't shown.", "Counting from the valence-band top, the study from r²SCAN's energies, in HSE06's gap of 3.7 eV, has (+1/0) at 1.49 eV; (0/−1) at 1.58 eV. That puts (+1/0) 2.22 eV and (0/−1) 2.13 eV below HSE06's conduction-band bottom.", "At a charge of −1, it has 4 N at 1.78 to 1.97 Å, where Y had 4 N at 2.12 to 2.21 Å. At a charge of +1, it has 4 N at 1.76 Å, where Y had 4 N at 2.12 to 2.21 Å, and lies 0.4 Å off the site, and 2 N atoms have moved 0.8 Å towards the defect's site, and two N have formed a bond of 1.59 Å.", "The defect's own relaxation in DD-RSH-CAM gained 0.02 eV at +1, 0.02 eV at 0 and 0.01 eV at −1.", "The following capture's numbers are only for information, and aren't settled, since one of its two states isn't counted as stable. At a charge of 0 the defect can capture an electron from the conduction-band bottom, which frees 2.37 eV. The atoms then move, by 1.9 amu^½ Å in mass-weighted distance, and give 1.07 eV to phonons, so the emission peaks at 1.30 eV. Of that relaxation, 0.21 eV is the correction for the cell's size, mostly for the ions' polarisation beyond it. The motion and its forces are only those within the cell. By the forces that set off that motion, the phonons' mean energy is 74 meV, and so the Huang–Rhys factor is 14. That makes the band 0.66 eV wide at half its height in the cold, and 0.70 eV at 300 K. The two states' parabolas cross 0.39 eV up, which is the classical barrier to capture without light. Any error in DD-RSH-CAM's gap passes into these energies. This capture is at the level (0/−1), 1.89 eV above the valence-band top and 2.37 eV below the conduction-band bottom. That isn't among the levels above, since the state at a charge of 0 misses being stable by 0.06 eV where it comes nearest. In that state, with one unpaired electron and 80% of the atoms' spin on two N, it has 4 N at 1.79 to 1.86 Å, where Y had 4 N at 2.12 to 2.21 Å."]}, "run_times": ["HSE06 single point, with a search for lower states, in our DFT code, 2 runs (72 atoms): 129 to 175 s each on 8 vCPUs (AMD EPYC, Intel Xeon).", "HSE06 relaxation, with a search for lower states, in our DFT code, 5 runs (72 atoms): 117 to 967 s each on 8 vCPUs (AMD EPYC, Intel Xeon).", "HSE06 band edges of the host in our DFT code (8 atoms): 15 s on 16 vCPUs (AMD EPYC).", "HSE06 relaxation of the host's own cell in our DFT code (8 atoms): 34 s on 8 vCPUs (AMD EPYC).", "HSE06 band edges of the host in our DFT code (8 atoms): 35 s on 8 vCPUs (Intel Xeon).", "DD-RSH-CAM single point, with a search for lower states, in our DFT code, 2 runs (72 atoms): 158 to 261 s each on 8 vCPUs (AMD EPYC, Intel Xeon).", "DD-RSH-CAM relaxation, with a search for lower states, in our DFT code, 5 runs (72 atoms): 179 to 1,879 s each on 8 vCPUs (AMD EPYC, Intel Xeon).", "DD-RSH-CAM band edges of the host in our DFT code (8 atoms): 25 s on 16 vCPUs (AMD EPYC).", "DD-RSH-CAM relaxation of the host's own cell in our DFT code (8 atoms): 42 s on 8 vCPUs (AMD EPYC).", "DD-RSH-CAM band edges of the host in our DFT code (8 atoms): 39 s on 8 vCPUs (AMD EPYC).", "HSE06 single point of a reference in our DFT code, 2 runs (2 atoms): 10 to 66 s each on 8 vCPUs (AMD EPYC, Intel Xeon).", "r²SCAN single point, with a search for lower states, in our DFT code, 4 runs (72 atoms): 29 to 85 s each on 8 vCPUs (AMD EPYC, Intel Xeon).", "r²SCAN single point of a reference in our DFT code, 2 runs (2 atoms): 2 to 10 s each on 8 vCPUs (AMD EPYC, Intel Xeon).", "G₀W₀ of the host in our DFT code (8 atoms): 34 s on 16 vCPUs (Intel Xeon).", "G₀W₀ of a doped supercell in our DFT code, 2 runs (72 atoms): 50 to 124 s each on 16 vCPUs (Intel Xeon)."]}